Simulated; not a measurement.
{"material": "amorphous Zn₇₅In₁₆Al₉ oxide", "family": "amorphous oxide semiconductors", "design": {"base": "Zn", "second": "Al", "second_percent": 9, "third": "In", "third_percent": 16, "fourth": null, "fourth_percent": 0}, "nominal_atomic_percent": {"Al": 4.24, "In": 7.53, "O": 52.94, "Zn": 35.29}, "method": "One cell of this glass, which learned potentials quenched from the melt and DFT then relaxed. One cell's values scatter about the glass's. Springs kept the hot anions from pairing. So fast a quench leaves more disorder than a real glass has, and the composition may really crystallise or unmix. VASP then calculated the cells in r²SCAN+rVV10 at one k-point, without spin. A cell counts as relaxed if no force is over 0.15 eV/Å. A learned potential proposes how the ions follow a strain or a field, and directions in which it slides are pinned. That can leave one cell's modulus a fifth too high. The moduli are Voigt's averages, an upper bound. Neighbours are counted within 1.32 times the cation's usual distance to its three nearest anions, and their means are over the cations. The mean bond length averages each kind of bond's median. The formation energy is from the elements' crystals and molecules, whose runs had their own cutoff and k-meshes, with no correction. The electrons' responses are plain r²SCAN's. ε∞ is from our DFT code, by perturbation theory on a 3×3×3 mesh, with the cells as VASP had relaxed them. The ions' part of κ is VASP's, with Born charges from a finite field at one k-point. The spectrum is VASP's, of independent electrons on a 3×3×3 mesh, with the empty bands raised by HSE06's shift. Tauc's line is fitted where α is 30,000 to 200,000 per cm, and no gap is given where it ends well below the cells' lowest transitions. The index is at 633 nm, from our DFT code's ε∞, with that spectrum's dispersion.", "check_against_measurements": {"summary": "Against measurements on dense films and bulk glasses of oxides and oxynitrides, this method's mean error, and its root-mean-square error in a change, were: density 1% low and 5% (45 cases); Young's modulus 18% low and 21% (29 cases); index 1% high and 3% (34 cases); dielectric constant κ 3% low and 37% (76 cases); Tauc gap 13% low and 23% (31 cases, and 1 with no value). Over amorphous materials of all sorts, they were 1% high and 2% for 50 bond lengths, and 1% high and 13% for 53 coordination numbers. No formation energy or thermal conductivity was compared. Those cases had ε∞ from VASP's finite field at one k-point, so the index and κ with our DFT code's ε∞ haven't been compared with measurements.", "properties": {"density": {"bar": "met", "least_change_taken_as_resolved": "12%"}, "Young's modulus": {"bar": "missed, with an error in a change of 21% (23% among films), against a bar of 11% and 64% for predicting no change", "least_change_taken_as_resolved": "26%"}, "refractive index": {"bar": "missed, with an error in a change of 4.1% among films, against a bar of 3.5% and 19% for predicting no change", "least_change_taken_as_resolved": "7%"}, "dielectric constant κ": {"bar": "missed, with an error in a change of 37% (45% among films), against a bar of 15% and 90% for predicting no change", "least_change_taken_as_resolved": "57%"}, "mean bond length": {"bar": "missed, with an error in a change of 2.7% among films, against a bar of 2% and 22% for predicting no change", "least_change_taken_as_resolved": "4%"}, "mean coordination number": {"bar": "missed, with an error in a change of 13% (15% among films), against a bar of 10% and 69% for predicting no change", "least_change_taken_as_resolved": "17%"}}}, "atoms_in_the_cell": {"Al": 5, "In": 7, "O": 53, "Zn": 35}, "density_g_per_cm3": 5.605, "youngs_modulus_gpa": 101.674, "mean_coordination": 4.468, "mean_bond_length_angstrom": 2.009, "formation_energy_ev_per_atom": -1.778, "static_dielectric_constant": 13.167, "refractive_index": 2.095, "bulk_modulus_gpa": 114.696, "shear_modulus_gpa": 37.594, "electronic_dielectric_constant": 4.147, "hse06_gap_between_levels_at_gamma_ev": 2.58, "failures": [], "structure_from_the_learned_potential": {"cubic_cell_side_angstrom": 10.723, "positions_angstrom": {"Al": [[5.48, 7.361, 3.186], [6.303, 10.722, 5.848], [10.48, 3.573, 7.31], [10.433, 7.118, 2.716], [3.33, 8.538, 1.431]], "In": [[0.963, 1.939, 4.499], [2.98, 3.124, 6.761], [2.021, 6.273, 7.745], [8.388, 5.915, 7.182], [0.584, 1.192, 0.922], [4.158, 9.334, 8.634], [5.157, 6.269, 6.511]], "O": [[2.313, 8.88, 2.812], [8.854, 7.719, 8.342], [3.215, 4.491, 2.741], [1.087, 6.372, 3.533], [10.512, 10.407, 7.271], [10.22, 10.719, 2.198], [1.589, 7.615, 6.041], [10.448, 2.779, 8.919], [2.307, 10.141, 8.153], [9.584, 2.47, 0.995], [9.215, 5.814, 2.394], [9.96, 8.426, 3.782], [0.236, 5.257, 7.167], [9.059, 6.2, 5.212], [3.345, 6.868, 0.734], [8.14, 8.27, 0.536], [6.868, 1.61, 6.337], [7.995, 3.134, 3.511], [5.285, 10.635, 4.414], [8.845, 3.71, 6.715], [7.705, 10.442, 9.019], [6.491, 4.973, 7.798], [4.352, 7.004, 4.484], [9.662, 1.264, 4.519], [7.771, 9.784, 5.655], [1.901, 1.71, 10.079], [5.486, 10.195, 7.307], [0.26, 3.888, 4.18], [1.638, 10.586, 4.934], [0.881, 4.664, 0.771], [7.043, 8.116, 3.392], [1.007, 2.404, 6.716], [8.719, 5.26, 10.179], [4.948, 8.63, 2.066], [5.771, 8.405, 9.609], [10.609, 10.327, 10.159], [1.868, 1.716, 2.491], [7.023, 2.575, 9.817], [4.675, 2.552, 7.848], [3.931, 7.198, 8.083], [7.239, 0.35, 1.651], [5.253, 2.915, 1.967], [6.012, 5.858, 2.369], [5.21, 5.014, 10.357], [3.251, 5.141, 6.25], [5.232, 0.5, 10.199], [1.013, 7.264, 9.3], [2.956, 9.553, 0.036], [5.662, 4.467, 5.092], [6.869, 7.382, 6.497], [0.036, 7.629, 1.05], [3.18, 2.241, 4.83], [2.541, 4.324, 8.709]], "Zn": [[9.158, 4.625, 4.01], [8.735, 1.419, 2.579], [6.279, 1.082, 8.513], [9.411, 9.652, 8.67], [6.281, 9.938, 2.867], [3.584, 2.516, 2.819], [8.244, 8.013, 4.89], [0.648, 9.727, 3.428], [9.447, 7.079, 10.087], [1.484, 6.473, 0.3], [0.296, 6.156, 5.377], [1.367, 9.441, 6.554], [4.709, 6.845, 9.941], [9.618, 4.455, 0.966], [9.63, 9.361, 1.015], [7.025, 8.697, 7.971], [3.467, 0.229, 4.583], [1.293, 4.551, 2.709], [4.377, 3.866, 9.162], [7.026, 4.567, 9.681], [7.671, 6.925, 1.83], [3.849, 4.973, 4.426], [3.433, 0.734, 10.44], [9.419, 10.609, 5.766], [8.327, 2.444, 5.344], [6.142, 3.378, 6.66], [0.875, 0.998, 8.357], [8.871, 2.335, 9.874], [1.271, 3.607, 9.94], [6.187, 1.768, 0.746], [1.341, 9.109, 9.698], [6.303, 3.989, 3.284], [6.847, 9.713, 10.691], [2.488, 7.62, 4.274], [4.455, 5.052, 1.401]]}}, "structure_relaxed_by_dft": {"cubic_cell_side_angstrom": 10.648, "positions_angstrom": {"Al": [[5.567, 7.258, 3.092], [6.295, 10.598, 5.813], [10.318, 3.512, 7.327], [10.364, 7.196, 2.941], [3.378, 8.513, 1.47]], "In": [[0.945, 1.907, 4.505], [2.933, 3.088, 6.701], [1.933, 6.259, 7.816], [8.269, 5.804, 7.001], [0.544, 1.255, 0.875], [4.166, 9.365, 8.691], [4.993, 6.183, 6.472]], "O": [[2.63, 9.016, 2.988], [8.705, 7.73, 8.05], [3.126, 4.426, 2.679], [1.14, 6.388, 3.624], [10.396, 10.339, 7.086], [10.164, 10.64, 2.136], [1.6, 7.529, 6.107], [10.246, 2.742, 8.922], [2.3, 10.077, 8.128], [9.43, 2.443, 0.962], [9.28, 5.858, 2.401], [10.015, 8.545, 4.041], [0.103, 5.23, 7.268], [9.068, 6.15, 5.116], [3.285, 6.855, 0.775], [8.241, 8.211, 0.352], [6.782, 1.569, 6.33], [7.923, 3.085, 3.515], [5.283, 10.489, 4.379], [8.725, 3.659, 6.621], [7.837, 0.13, 9.171], [6.411, 4.948, 7.748], [4.39, 6.924, 4.377], [9.597, 1.198, 4.439], [7.76, 9.67, 5.675], [1.903, 1.793, 10.015], [5.561, 10.02, 7.304], [0.286, 3.893, 4.221], [1.604, 10.512, 4.925], [0.804, 4.688, 0.762], [7.143, 8.017, 3.225], [0.953, 2.407, 6.71], [8.425, 5.481, 10.4], [5.056, 8.512, 1.926], [5.828, 8.343, 9.518], [10.546, 10.369, 9.976], [1.837, 1.594, 2.479], [6.899, 2.628, 9.77], [4.599, 2.511, 7.808], [3.848, 7.189, 8.096], [7.197, 0.336, 1.603], [5.172, 2.86, 1.953], [6.047, 5.744, 2.288], [5.131, 5.001, 10.287], [3.106, 5.122, 6.173], [5.157, 0.447, 10.068], [0.776, 7.238, 9.369], [2.923, 9.527, 0.098], [5.555, 4.402, 5.064], [6.728, 7.212, 6.283], [0.341, 7.906, 1.451], [3.143, 2.195, 4.791], [2.496, 4.34, 8.655]], "Zn": [[9.078, 4.567, 3.935], [8.672, 1.385, 2.566], [6.205, 1.159, 8.432], [9.207, 9.686, 8.402], [6.309, 9.828, 2.841], [3.516, 2.458, 2.797], [8.088, 7.885, 4.87], [0.829, 9.717, 3.219], [9.384, 7.059, 9.733], [1.377, 6.543, 0.489], [0.383, 5.948, 5.411], [1.362, 9.372, 6.53], [4.682, 6.836, 9.92], [9.485, 4.388, 0.941], [9.661, 9.3, 0.906], [6.868, 8.485, 7.764], [3.427, 0.082, 4.405], [1.218, 4.602, 2.692], [4.309, 3.809, 9.14], [6.965, 4.544, 9.627], [7.702, 6.708, 1.501], [3.767, 4.911, 4.355], [3.393, 0.809, 10.452], [9.589, 10.119, 5.296], [8.291, 2.268, 5.332], [6.084, 3.34, 6.609], [0.792, 0.965, 8.29], [8.698, 1.841, 9.794], [1.182, 3.637, 9.85], [6.146, 1.764, 0.728], [1.327, 9.088, 9.651], [6.236, 3.926, 3.268], [6.888, 9.664, 10.602], [2.544, 7.599, 4.36], [4.401, 4.989, 1.394]]}}, "run_times": ["r²SCAN response to a field in our DFT code, 4 runs (100 to 102 atoms): 25 to 28 s each on one H100."]}